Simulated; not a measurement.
{"formula": "C16H14N2O6S2", "space_group": "P2_1/c", "property": "orbital make-up of the electronic states", "method": {"name": "r²SCAN+rVV10, with Löwdin's projections of the states", "program": "our DFT code", "known_error": "In our tests on 61 crystals, our DFT code and VASP agreed within 0.05 eV on a centre and 1 point on a share nine times in ten, but another choice of orbitals often changes a share by 10 to 60% of itself, and typically moves a centre by 0.1 eV, or by 0.3 for an early metal's d and 0.7 for a metal's p."}, "notes": ["Our DFT code projects the states on free atoms' orbitals, made orthogonal by Löwdin's method, and our own script averages over energy, so counts and shares are approximate.", "A shell's centre is the mean energy of the middle 80% of its filled states, over all its element's atoms, and its marks are the means around their 10% and 90% points. Its count includes its share of the bonds, so a formally empty shell has one too.", "Energies are from the valence-band top, and states are counted down to −12 eV. A shell may have gaps between its marks, so its centre is a mean and needn't be a level. Weight in a distant band can pull a mark far out, and the centre too.", "The shares of the highest filled and the lowest empty state are means over any states that are degenerate with them. Those within 0.3 eV can differ, since a flatter band nearby can outweigh that state.", "The rest of the states lies in shells that aren't named, such as most elements' outer s, or in no orbital, as between the atoms.", "The remaining notes are on the crystal's structure and ground state.", "In a crystal of molecules, the gap in r²SCAN+rVV10 was typically 35 to 45% narrower than by G₀W₀ in our tests."], "caution": "Some of these results are doubtful; see the notes after them.", "values": {"filled_shells": {"C 2p": {"electrons_per_atom": 2.8, "centre_eV": -4.16, "lower_mark_eV": -8.9, "upper_mark_eV": -0.5}, "H 1s": {"electrons_per_atom": 0.7, "centre_eV": -5.41, "lower_mark_eV": -9.3, "upper_mark_eV": -2.4}, "O 2p": {"electrons_per_atom": 4.7, "centre_eV": -3.01, "lower_mark_eV": -6.4, "upper_mark_eV": -0.6}, "N 2p": {"electrons_per_atom": 3.9, "centre_eV": -5.14, "lower_mark_eV": -9.8, "upper_mark_eV": -0.9}, "S 3p": {"electrons_per_atom": 1.6, "centre_eV": -7.12, "lower_mark_eV": -10.5, "upper_mark_eV": -4.0}}, "shares_within_0.3_eV_of_the_valence_band_top_percent": {"C 2p": 70, "O 2p": 26, "N 2p": 3, "the rest": 1}, "shares_within_0.3_eV_of_the_conduction_band_bottom_percent": {"C 2p": 67, "O 2p": 20, "N 2p": 7, "S 3p": 1, "the rest": 5}, "shares_of_the_highest_filled_state_percent": {"C 2p": 92, "O 2p": 6, "N 2p": 1, "the rest": 1}, "shares_of_the_lowest_empty_state_percent": {"C 2p": 67, "O 2p": 18, "N 2p": 8, "S 3p": 2, "the rest": 5}}, "structure": {"cell": {"a": 8.403, "b": 5.023, "c": 19.364, "beta": 100.72}, "sites": [["C", "4e", 0.0766, 0.0089, 0.4956], ["C", "4e", 0.1325, 0.5366, 0.2189], ["C", "4e", 0.1453, 0.6995, 0.9558], ["C", "4e", 0.1772, 0.7547, 0.6793], ["C", "4e", 0.2039, 0.5103, 0.2892], ["C", "4e", 0.2938, 0.5713, 0.7095], ["C", "4e", 0.321, 0.6945, 0.3186], ["C", "4e", 0.3673, 0.5954, 0.7796], ["H", "4e", 0.0428, 0.1079, 0.6951], ["H", "4e", 0.1522, 0.1749, 0.5173], ["H", "4e", 0.1201, 0.7311, 0.6247], ["H", "4e", 0.1706, 0.1495, 0.8211], ["H", "4e", 0.3261, 0.0916, 0.1783], ["H", "4e", 0.3557, 0.4736, 0.9682], ["H", "4e", 0.4592, 0.0443, 0.3039], ["O", "4e", 0.0705, 0.6084, 0.4282], ["O", "4e", 0.4024, 0.1123, 0.927], ["O", "4e", 0.431, 0.2074, 0.5817], ["N", "4e", 0.3056, 0.6531, 0.9522], ["S", "4e", 0.4145, 0.6607, 0.4071]], "relaxed_in": "r²SCAN+rVV10", "starting_structure": "a measured one from the Crystallography Open Database"}, "ground_state": {"method": "r²SCAN+rVV10", "program": "our DFT code", "energy_above_hull_meV_per_atom": 266, "magnetic_order": "none"}, "notes_on_the_results": {"notes": ["What a shell has below the lowest energy that is counted, as in the 2s bands of N, O and F, is left out, so its count can be short. That limit may run through a band here, so the marks and centres of S 3p may depend on it.", "The remaining notes are on the crystal's structure and ground state.", "Its volume ends 6% smaller than in the measured structure from which it began. The calculation leaves out thermal and zero-point expansion."]}, "run_times": {"this_property": ["Our DFT code, r²SCAN+rVV10 single point with density of states (80 atoms, 45 k-points, 231-point k-mesh for the density of states): 3.1 min on 16 vCPUs (Intel Xeon)."]}}